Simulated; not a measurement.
{"formula": "Gd2Te3", "space_group": "Pnma", "property": "refractive index and optical absorption", "method": {"name": "r²SCAN+rVV10 by independent particles, moved to HSE06's gap, without excitons, local fields, phonons or spin–orbit coupling", "program": "dft", "known_error": "In our test on PbTe, whose gap spin–orbit coupling nearly closes, this method falsely made it a solar cell of 28% efficiency."}, "notes": ["In a magnet one shift for all transitions is crude, and those within an ion's own shell, which colour many such crystals, are missing. If p, d or f levels of Te form a band edge, spin–orbit coupling mixes them, which can brighten a weak or forbidden transition, though not one that parity forbids. r²SCAN+rVV10 misplaces the f levels of Gd, so the transitions from or to them are unreliable.", "Spin–orbit coupling, which is left out, may change the gap and this spectrum.", "The remaining notes are on the crystal's structure and ground state.", "The ground state's band edges weren't searched for again with spin–orbit coupling, so its gap with that may be too wide. The ground state's two gaps alone don't show whether spin–orbit coupling has inverted the bands.", "With spin–orbit coupling a gap in r²SCAN+rVV10 is usually too narrow, unless the bands are inverted, so it needn't be nearer the real one than the gap without.", "r²SCAN+rVV10 can choose the wrong magnetic order, or give one to a crystal that really has none."], "caution": "Some of these results are doubtful; see the notes after them.", "structure": {"cell": {"a": 12.03, "b": 4.312, "c": 11.856}, "sites": [["Gd", "4c", 0.0167, 0.25, 0.1877], ["Gd", "4c", 0.1954, 0.25, 0.4987], ["Te", "4c", 0.1184, 0.25, 0.9434], ["Te", "4c", 0.276, 0.25, 0.1961], ["Te", "4c", 0.4564, 0.25, 0.8758]], "relaxed_in": "r²SCAN+rVV10", "starting_structure": "a calculated one from the Materials Project"}, "values": {"refractive_index_at_long_wavelengths": 3.36, "electronic_permittivity": 11.3, "refractive_index_at_589_nm": 3.69, "refractive_index_at_589_nm_by_polarisation": {"along a": 3.76, "along b": 3.52, "along c": 3.78}, "birefringence_at_long_wavelengths": 0.087, "birefringence_at_589_nm": 0.257, "abbe_number": null, "onset_of_direct_absorption_at_1_per_μm_eV": 1.09, "onset_above_band_gap_eV": 0.62, "onset_of_direct_absorption_at_10_per_μm_eV": 1.8, "direct_absorption_at_589_nm_per_μm": 17, "efficiency_of_an_ideal_solar_cell_0.5_μm_thick_by_direct_absorption_percent": 9.1}, "ground_state": {"method": "r²SCAN+rVV10", "program": "dft", "energy_above_hull_meV_per_atom": 0, "magnetic_order": "antiferromagnetic", "kind_of_order_is_decided_in_this_method": false}, "notes_on_the_results": {"notes": ["Spin–orbit coupling takes much of r²SCAN+rVV10's gap, so this spectrum, which lacks it, may be far from the real one.", "Every transition is moved up by 0.20 eV, which makes the least direct gap 0.47 eV, as in HSE06. That is also its band gap.", "The transition across r²SCAN+rVV10's least direct gap, at Γ, is forbidden or nearly so: its Kane energy 2|p|²/m is under 0.01 eV. The first transition at that point whose mean Kane energy is 1 eV or more lies 1.35 eV higher.", "Direct absorption that is under 1 per μm, but can still matter in a thick piece, begins at the least direct gap of 0.47 eV.", "The polarisations' onsets lie close together: their spread, from where one reaches 1 per μm to where all do, is 0.05 eV.", "Up to 7 eV, the mean ε₂, smoothed by 0.1 eV, has a peak of 13 at 4.6 eV.", "Light of 589 nm lies above the direct gap, so the index there is the real part of a complex one, which we haven't tested and which can change fast with the wavelength. The mean index doesn't rise from 656 nm to 486, where it is 3.76 and 3.66, so it has no Abbe number.", "Sunlight (AM1.5G) offers 66.8 mA/cm² above the band gap of 0.47 eV, of which a film 500 nm thick on a mirror, with no reflection at its front, absorbs 47.6. With only the radiative loss of a perfect absorber with that gap, a film's efficiency would be 9.1%.", "The onsets share the error of HSE06's gap. In our tests on 27 semiconductors to which it gave under 1 eV, HSE06 missed the measured gap by 0.2 eV on average.", "The remaining notes are on the crystal's structure and ground state.", "The magnetic order is undecided, since the lowest states are too close to rank with confidence.", "The gap depends on the order: in r²SCAN+rVV10 and on the same k-points, another state, with a net moment of 3.5 μB per formula unit, has a gap that is 0.08 eV narrower.", "In r²SCAN+rVV10, a gap as narrow as this crystal's is often half the real one, or less."]}, "run_times": {"this_property": ["HSE06 single point with band energies, 3 runs (20 atoms, 12 k-points, spin-polarised): from 94 s (bands at 2 k-points) to 2.1 min (bands at 4 k-points) on 32 vCPUs (AMD EPYC), summing to 5.2 min.", "PBEsol+U single point, 2 runs (20 atoms, 4 k-points, spin-polarised): 15 to 16 s each on 4 vCPUs (AMD EPYC).", "PBEsol+U search for the lowest filling of the orbitals (20 atoms, 4 k-points, spin-polarised, light settings): 2.3 min on 4 vCPUs (AMD EPYC).", "r²SCAN+rVV10 single point with independent-particle optics (20 atoms, 84 k-points, 42-point k-mesh for the optics, 371 bands, k·p interpolation between the k-points, spin-polarised): 4.4 min on 16 vCPUs (AMD EPYC).", "r²SCAN+rVV10 single point with independent-particle optics (20 atoms, 84 k-points, 1 k-point for the optics, 123 empty bands, spin-polarised): 4.1 min on 16 vCPUs (AMD EPYC).", "Together these used 5.3 vCPU-hours."]}}